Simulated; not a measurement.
{"formula": "Ga(NO2)(NO3)4", "space_group": "I-4", "property": "relaxed structure and formation energy", "method": {"name": "r²SCAN+rVV10", "program": "dft", "known_error": "On crystals of molecules or chains in our tests, it missed measured formation enthalpies by 0.07 eV per atom and volumes by 3% on average. Its competing phases and elements may have used any of our builds. Put on one zero, their energies agreed within 0.13 meV per atom in nine of ten, but about one magnetic run in fifty ended in another state."}, "notes": ["The hull is built from a list of measured and predicted phases of these elements, in the same method. Most of those were relaxed by a learned potential and then loosely by DFT, which in a few left the potential's cell as it was.", "The cohesive energy is relative to free atoms, and not to free molecules.", "A label such as N1 counts that element's sites, in the structure's order.", "The formation energy is relative to α-Ga, N₂ molecules and O₂ molecules.", "A real form can lie above another if it is made at high pressure or temperature. DFT can also misrank two forms, as r²SCAN puts rutile above anatase, and hcp Co above bcc.", "In a crystal of molecules, the gap in r²SCAN+rVV10 was typically 35 to 45% narrower than by G₀W₀ in our tests."], "values": {"formation_energy_eV_per_atom": -0.455, "energy_above_hull_meV_per_atom": 6, "cohesive_energy_eV_per_atom": 3.8, "band_gap_eV": 2.27, "gap_is_direct": false, "least_direct_gap_eV": 2.3, "density_g_per_cm3": 2.51, "volume_Å3_per_atom": 12.02, "magnetic_order": "none", "dimensions_of_bonding": 0, "is_polar": false, "nearest_neighbours_Å": {"N–O": 1.12, "Ga–O": 1.88}, "neighbours": {"Ga": "4 O at 1.88 Å [GaO₄ tetrahedron, angles 107 to 114°]", "N1": "2 O at 1.12 Å (180° apart)", "N2": "3 O (1 at 1.21, 1 at 1.23 and 1 at 1.34 Å)", "O1, O3 and O4": "1 N at 1.12 to 1.23 Å", "O2": "1 N at 1.34 Å and 1 Ga at 1.88 Å (N–O–Ga 112°)"}, "lowest_mixture_of_other_formulas": [{"formula": "N2O4", "space_group": "Im-3", "share_of_atoms": 0.75, "formation_energy_eV_per_atom": -0.233, "structure_is_from": "the Materials Project"}, {"formula": "O2", "space_group": "C2/m", "share_of_atoms": 0.125, "formation_energy_eV_per_atom": -0.068, "structure_is_from": "the Materials Project"}, {"formula": "Ga2O3", "space_group": "C2/m", "share_of_atoms": 0.125, "formation_energy_eV_per_atom": -2.147, "structure_is_from": "the Materials Project"}], "energy_above_that_mixture_meV_per_atom": -4}, "measured": ["Measured at 298 K: a = 9.277 Å and c = 6.115 Å (Inorganic Chemistry, 2000; COD 4321396). The relaxed volume is 8.7% smaller. In the measured cell, the relaxed fractional coordinates put every atom within 0.16 Å of its measured place.", "Measured on GaN5O14 (C2): volume 12.78 Å³/atom (173 K, diffraction)."], "structure": {"cell": {"a": 9.144, "c": 5.749}, "sites": [["Ga", "2a", 0, 0, 0], ["N", "2c", 0, 0.5, 0.25], ["N", "8g", 0.1613, 0.1591, 0.2965], ["O", "4f", 0, 0.5, 0.0558], ["O", "8g", 0.0357, 0.1682, 0.1781], ["O", "8g", 0.0398, 0.7776, 0.6978], ["O", "8g", 0.2025, 0.271, 0.387]], "relaxed_in": "r²SCAN+rVV10", "before_relaxation": {"source": "a measured one from the Crystallography Open Database", "space_group": "I-4", "cell": {"a": 9.277, "c": 6.115}, "sites": [["Ga", "2a", 0, 0, 0], ["N", "2c", 0, 0.5, 0.25], ["N", "8g", 0.1511, 0.1575, 0.285], ["O", "4f", 0, 0.5, 0.0682], ["O", "8g", 0.0378, 0.1714, 0.1562], ["O", "8g", 0.0387, 0.7944, 0.7023], ["O", "8g", 0.1903, 0.2655, 0.3787]]}}, "notes_on_the_results": {"notes": ["DFT reaches this structure both by itself and after a learned potential has taken the relaxation's first steps. No distortion of lower symmetry was looked for, except any that an order of spins or orbitals brings, so the crystal may be unstable against one.", "Its volume ends 9% smaller than in the measured structure from which it began. The calculation leaves out thermal and zero-point expansion.", "Through its 4 O, Ga shares corners with 4 N. Through its 2 O, N1 shares no corner. Through its 3 O, N2 shares a corner with 1 Ga.", "The strongest bonds, judged by their lengths, form separate GaN₄O₁₂ and NO₂ groups, and the shortest contact between those is O–O at 2.72 Å. That joins two of one kind of part, and not parts of different kinds.", "The crystal lies 6 meV per atom above another structure of this formula, a measured one (COD 4321398) in space group C2. That structure has a formation energy of −0.461 eV per atom and 12.1 Å³ per atom, and is listed with 20 atoms in its primitive cell. On its own mesh of k-points, that structure's gap is 2.2 eV in r²SCAN+rVV10.", "No moments survive from a start with parallel spins.", "The band gap is indirect, from the zone-boundary point k = (1, 0, 0) to Γ. The least direct gap lies at the zone-boundary point k = (1, 0, 0). Here k is in the reciprocal axes of the conventional cell."]}, "run_times": {"relaxation_and_ground_state": ["The learned potential PET-MAD, first guess at the structure, which DFT may not use (20 atoms): 15 s on 4 vCPUs (Intel Xeon).", "r²SCAN+rVV10 single point (20 atoms, 32 k-points, spin-polarised): 36 s on 4 vCPUs (AMD EPYC 7R43).", "r²SCAN+rVV10 single point (20 atoms, 32 k-points, spin-polarised): 3 s on one H100 GPU.", "r²SCAN+rVV10 relaxation, 4 runs (20 atoms): from 11 s (32 k-points, 3 steps) to 21 s (160 k-points, 2 steps) on 4 vCPUs, summing to 62 s.", "r²SCAN+rVV10 single point with band energies, 2 runs (20 atoms, 45 k-points): 16 s (bands at 42 k-points) and 17 s (bands at 6 k-points) on 4 vCPUs (Intel Xeon).", "Together these used 9.7 vCPU-minutes and 3 s of an H100."]}}